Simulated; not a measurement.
{"fragment": "Al(N(CH3)2)(Me-amd)", "formula": "AlC6H15N3", "abbreviations": {"Me-amd": "N,N'-dimethylacetamidinate, C4H9N2"}, "face": "Al₃Sc(111)", "about": "Part of a network of reactions for the thermal atomic layer deposition of Al3Sc on itself. The slab was cut from the crystal at rev-vdW-DF2's lattice (a = 4.094 Å), and is 7.3 Å thick, with its lowest 50% of atoms held and Al and Sc outermost. In rev-vdW-DF2 it had the lowest surface energy of 9 endings of 5 low-index faces that aren't polar, each in its smallest cell, at chemical potentials midway between those of the film's equilibria with its two neighbouring solids. In rev-vdW-DF2's tests of this slab with Cl, CO and an adatom, a finer k-mesh than the energies' moved an energy of adsorption by up to 0.03 eV (2.3%), a wider cell (where the site was the same) by 0.04 eV (2.8%), and more held layers by 0.11 eV (7.6%), where the percentages are of those energies' mean size.", "method": "Plane-wave PAW DFT. rev-vdW-DF2 made the structures and vibrations, from starts that learned potentials proposed, and r²SCAN+rVV10, optB88-vdW and RPBE are single points on those structures. optB88-vdW is close kin to rev-vdW-DF2, so their agreement shows little, and RPBE has no dispersion, so it binds large fragments too weakly. A star marks what is adsorbed. Each fragment is alone in its cell on a clean face, where a film that grows is crowded and rough. Energies are electronic, with no zero-point energy unless they say so. The slab is Al84Sc28, with its lowest 56 atoms held, in a cell of 2.03 nm² by 25 Å, with a dipole correction. Its k-mesh is 2×2 shifted for structures and 2×2 shifted for energies, which are extrapolated from a Gaussian smearing of 0.2 eV. Each energy had a search for lower electronic states. rev-vdW-DF2's also tested for a magnet, and the other methods have spin only where it found one. Free molecules and solids were relaxed in rev-vdW-DF2 too, in cells and meshes of their own, and each method has one cutoff for them and the slab. Atoms count as bonded within 1.22 times the sum of their covalent radii plus 0.1 Å, and hollows of different stacking aren't told apart. Wavenumbers are with the slab held still, so by the reduced mass the stretch of a bond to one of its atoms is too low, by up to about half where that atom is much the lighter.", "search": "The learned potential PET-MAD relaxed 112 starts, which were made by docking it at random sites. It then tried 96 changes to the lowest. Another learned potential relaxed 144 more starts. DFT relaxed 4 of the proposed structures.", "known_errors": ["Against 9 binding energies of H, O and small molecules on Ru, Rh and Ir, derived from measurements, the mean absolute error was 0.33 eV (29% of the mean size) in rev-vdW-DF2, 0.49 (43%) in r²SCAN+rVV10, 0.33 (29%) in optB88-vdW and 0.29 (25%) in RPBE. In rev-vdW-DF2, all of them were too strong. RPBE's error is mostly that of NH₃ and two alkanes, which it binds too weakly or not at all. In rev-vdW-DF2, 7 differences between them of over 0.2 eV (0.61 on average) were 25% off, and 100% had the right sign. So rev-vdW-DF2 missed our pass mark (0.2 eV and 25%, with differences under 50% off and 85% right in sign). Trends between faces are barely tested. No measured case had a halogen, a precursor or a large ligand, or was on Mo or a compound.", "In all 26 whole reactions that were checked against tabulated enthalpies (of metal halides, carbonyls and RuO₄), all four methods put the way from the gaseous precursor to the film too far uphill, by a mean 1.6 to 1.9 eV a molecule (47% to 57% of the mean size). Their spread doesn't show this error, and how it's shared among the steps is unknown.", "A random 75 early fragments were searched again, about three times as hard and from another seed. In rev-vdW-DF2 that found a state over 0.1 eV lower (3% of a mean formation energy) in 6 of them, by at most 0.8 eV. The larger ones among them had had about 50 to 65 starts on PET-MAD, where later ones have 112."], "formation_energy_eV": {"reaction": "Al(solid) + 6 CH4(g) + 3 NH3(g) → Al(N(CH3)2)(Me-amd)* + 9 H2(g)", "rev-vdW-DF2": 3.37, "r²SCAN+rVV10": 4.11, "optB88-vdW": 3.0, "RPBE": 6.08, "range": "3.08 eV, 74% of their mean size (1.11 eV without RPBE)", "signs": "agree"}, "in_rev-vdW-DF2": {"bonded": "Al to 2 Al and 1 Sc; N to 1 Sc", "bonds_to_the_slab_Å": {"Al1–Al(s)": [2.7, 2.87], "Al1–Sc(s)": [2.9], "N6–Sc(s)": [2.36]}, "own_bonds_Å": {"Al1–N6": 1.9, "C2–N6": 1.48, "N6–C7": 1.48, "Al1–N15": 1.93, "C11–N15": 1.45, "Al1–C16": 2.34, "N15–C16": 1.34, "C16–C17": 1.49, "Al1–N21": 1.94, "C16–N21": 1.34, "N21–C22": 1.45}, "bader_charge_e": -0.1, "bader_charges_e": {"Al1": 1.63, "C2": 0.3, "N6": -1.39, "C7": 0.3, "C11": 0.36, "N15": -1.36, "C16": 0.97, "C17": 0.01, "N21": -1.35, "C22": 0.36}, "work_function_eV": {"clean": 4.43, "with_it": 3.69}, "d_band_centre_of_the_bonded_atoms_when_clean_eV": 1.96, "largest_move_of_a_slab_atom_Å": 0.26, "wavenumbers_cm-1": "27 39 55 65 67 74 79 100 113 129 144 161 166 179 213 222 253 263 268 292 338 340 405 467 544 566 583 589 797 899 937 1004 1025 1063 1076 1080 1093 1098 1124 1127 1139 1206 1247 1345 1375 1383 1398 1410 1411 1416 1423 1429 1433 1437 1439 1444 1447 1449 1488 1505 2862 2865 2875 2889 2912 2918 2930 2937 2941 2972 2973 2997 3011 3014 3055", "poses_and_their_eV_above_it_on_the_structures_mesh": [["Al to 2 Al and 1 Sc; N to 1 Sc", 0.0], ["Al to 2 Al and 1 Sc; N to 1 Sc", 0.04]], "structure_Å": "Al1 0.00 0.00 2.20; C2 -2.60 -0.71 3.10; H3 -2.87 0.27 2.67; H4 -2.42 -0.57 4.19; H5 -3.46 -1.38 2.98; N6 -1.40 -1.26 2.43; C7 -1.01 -2.50 3.13; H8 -0.85 -2.31 4.21; H9 -1.79 -3.27 3.02; H10 -0.08 -2.90 2.71; C11 -0.34 2.91 3.51; H12 0.37 3.64 3.09; H13 -1.30 3.03 2.98; H14 -0.52 3.17 4.57; N15 0.10 1.54 3.36; C16 1.26 1.08 3.86; C17 2.22 1.89 4.65; H18 2.87 1.26 5.27; H19 1.70 2.62 5.29; H20 2.87 2.46 3.95; N21 1.47 -0.18 3.45; C22 2.68 -0.93 3.72; H23 3.58 -0.43 3.32; H24 2.83 -1.09 4.80; H25 2.60 -1.91 3.24; Sc(s) -1.43 -1.36 0.07; Al(s) -0.90 1.51 -0.07; Al(s) 1.36 -0.44 -0.09"}, "run_times": ["a search for a fragment's poses with the learned potential PET-MAD (137 atoms): 981 s on 16 vCPUs (AMD EPYC).", "relaxations with a learned potential, and not DFT (137 atoms): 35 s on one shared H100.", "rev-vdW-DF2 relaxation of a slab, 5 runs (112 to 137 atoms): 53 to 410 s each on 16 vCPUs (AMD EPYC, Intel Xeon).", "rev-vdW-DF2 single point on a slab, with a search for lower electronic states, 3 runs (112 to 137 atoms): 30 to 339 s each on 16 vCPUs (AMD EPYC, Intel Xeon).", "r²SCAN+rVV10 single point on a slab, with a search for lower electronic states, 2 runs (112 to 137 atoms): 99 to 126 s each on 16 vCPUs (AMD EPYC).", "optB88-vdW single point on a slab, with a search for lower electronic states, 2 runs (112 to 137 atoms): 43 s each on 16 vCPUs (AMD EPYC).", "RPBE single point on a slab, with a search for lower electronic states, 2 runs (112 to 137 atoms): 31 to 81 s each on 16 vCPUs (AMD EPYC).", "rev-vdW-DF2 force constants of an adsorbate by finite differences in the DFT code, 5 runs (137 atoms): 563 to 2,023 s each on 16 vCPUs (AMD EPYC, Intel Xeon)."]}